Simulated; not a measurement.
{"formula": "SnGeO4", "space_group": "I4_1md", "property": "self-trapping of a carrier as a small polaron", "of": {"carrier": "electron"}, "method": {"name": "r²SCAN supercell at one k-point, searched from several distortions in PBEsol, with the carrier's self-interaction avoided by taking its energy from an orbital of the distorted, neutral cell and its forces from a run with a twentieth of it", "program": "VASP 6.6.1, with our DFT code for the permittivities", "known_error": "In 34 cases in oxides and halides, of which only three were free holes, it agreed with measurement on whether a carrier traps itself."}, "notes": ["A starting distortion around a single atom was calculated for Ge and Sn, and for no other element.", "The values leave out spin–orbit coupling.", "The remaining notes are on the crystal's structure and ground state.", "The gap of an oxide of Zn, Cd, In or tetravalent Sn in r²SCAN is often half the real one."], "structure": {"cell": {"a": 6.506, "c": 6.074}, "sites": [["Sn", "4a", 0, 0, 0], ["Ge", "4a", 0, 0, 0.497], ["O", "8b", 0, 0.1902, 0.2671], ["O", "8b", 0, 0.1944, 0.7327]], "relaxed_in": "r²SCAN", "starting_structure": "a calculated one from the Alexandria database"}, "values": {"trapping_energy_eV": 0.0}, "ground_state": {"method": "r²SCAN", "program": "our DFT code", "energy_above_hull_meV_per_atom": 50, "magnetic_order": "none"}, "notes_on_the_results": {"notes": ["The supercell has 96 atoms, and its images lie 11.0 Å apart. In that cell, at one mean-value k-point, away from Γ, VASP relaxed three starting distortions with PBEsol, in which none bound the electron, and then the likeliest of them with r²SCAN. In r²SCAN, at that k-point, the undistorted cell's lowest empty orbital is 45% on O, 35% on Ge and 19% on Sn, counting only what lies within spheres about the atoms, which would miss much of it if it is s-like.", "No self-trapped electron was found. From the likeliest starting structure it spread too far to count as localised in both functionals, even when the forces that it exerts on the atoms were artificially increased. So the trapping energy is given as 0. A large polaron, wider than the cell, isn't ruled out."]}, "run_times": {"this_property": ["Our DFT code, r²SCAN single point (12 atoms, 4×4×4 k-mesh): 8 s on 4 vCPUs (AMD EPYC).", "Our DFT code, r²SCAN DFPT Γ-point phonons, permittivity and Born charges with their ground state (12 atoms, 5×5×5 k-mesh, further k-points of its own for the field's response): 35 s on 16 vCPUs (AMD EPYC).", "pydefect, finite-size charge corrections, 2 runs: 2 s each on 4 vCPUs (Intel Xeon)."]}}